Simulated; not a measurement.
{"material": "amorphous Hf₀.₇Ga₀.₃O₁.₁₃N₀.₄₈ on GaN", "family": "amorphous insulators on GaN and silicon carbide", "design": {"channel": "GaN", "host": "Hf", "guest": "Ga", "share": 0.3, "nitrogen": 0.3}, "what": "one periodic stack of amorphous Hf₀.₇Ga₀.₃O₁.₁₃N₀.₄₈ and GaN(0001), with two interfaces", "formula": "Ga133Hf30H18N143O54", "method": "Quenched from the melt with the learned potential PET-MAD, and partly relaxed in r²SCAN with the channel's inner planes held. The barriers use this stack's line-up, HSE06 edges for the channel, and dielectric-dependent PBE0 edges for the vibrating glass. The channel is two mirrored halves, whose backs are capped with hydrogen and face each other across a gap.", "check_against_measurements": {"summary": "Barriers for holes were compared with 18 photoemission values from three groups, mostly of simple oxides on GaN. A change of insulator within one group's values was 0.63 eV off, against 1.03 eV for predicting no change, but among the metal oxides alone it was hardly better than predicting no change. Barriers for electrons failed the same check (1.6 eV off, no better than no change), and oxynitrides, the interface's own dipole and the other properties are unchecked.", "properties": {"barrier for holes": {"bar": "missed, with an error in a change of 0.63 eV, where 0.5 was allowed and predicting no change gives 1.03", "least_change_taken_as_resolved": "0.65 eV"}}, "failed": {"barrier for electrons": "an error in a change of 1.63 eV, against a bar of 0.50 and 1.60 for predicting no change"}}, "known_limit": "Against 12 measured cases on GaN and SiC, ten of this method's conduction edges were within about 0.8 eV, as often high as low. MgO's was about 3 eV too low, and that of an oxide of Al and Ti 1.5 eV too high. So a change in the barrier for electrons between insulators was no better than predicting none.", "caveats": ["By our own rule, a cell is partly crystallised if its cations' strongest Bragg peak is over half a perfect crystal's. Glassy ones have 0.15 to 0.4 of it, and some lie between.", "The hybrid's gaps of these glasses can miss those of real films by about 2 eV either way. Silica's is 9.9 eV against a measured 8.9 (Afanas'ev and Stesmans, 2000), and MgO's barriers on GaN are 2.3 eV for holes and 0.1 for electrons, against a measured 1.2 and 2.8 (Supardan and colleagues, 2019)."], "against_photoemission": "This very pair wasn't compared. In the check's HfO₂ on GaN, the barrier for holes is 0.31 eV above the median of 2 series of measurements (whose values span 1.3 eV). Nitrogen moves the valence edge, and this design may miss by another amount.", "quench_ps": 13.8, "partly_crystallised": false, "strongest_bragg_peak_of_the_cations": 0.344, "barriers_ev": {"electrons": 1.365, "holes": 0.01}, "r2scan_gap_at_one_k_point_ev": 1.803, "largest_force_left_ev_angstrom": 0.095, "structure_from_learned_potential": {"lattice_angstrom": [[9.567, 5.524, 0.0], [-9.567, 5.524, 0.0], [0.0, 0.0, 46.598]], "sites_fractional": [["Ga", 0.9934, 0.4946, 0.6018], ["Ga", 0.1638, 0.829, 0.6035], ["Ga", 0.9975, 0.9958, 0.6028], ["Ga", 0.1615, 0.3302, 0.6029], ["Ga", 0.3302, 0.6661, 0.5983], ["Ga", 0.3298, 0.1646, 0.6007], ["Ga", 0.4952, 0.4984, 0.5996], ["Ga", 0.6626, 0.8295, 0.6023], ["Ga", 0.4952, 0.9984, 0.601], ["Ga", 0.6658, 0.3342, 0.6021], ["Ga", 0.8289, 0.6637, 0.602], ["Ga", 0.8256, 0.1625, 0.6062], ["N", 0.1592, 0.6625, 0.5879], ["N", 0.3272, 0.9956, 0.588], ["N", 0.1619, 0.1639, 0.5882], ["N", 0.327, 0.4958, 0.587], ["N", 0.5001, 0.8342, 0.588], ["N", 0.4983, 0.3315, 0.5885], ["N", 0.6644, 0.6656, 0.5877], ["N", 0.8303, 0.999, 0.5899], ["N", 0.6642, 0.1659, 0.5889], ["N", 0.8305, 0.4989, 0.5881], ["N", 0.9976, 0.8298, 0.589], ["N", 0.9923, 0.327, 0.5896], ["Ga", 0.1648, 0.6664, 0.5461], ["Ga", 0.3322, 0.9989, 0.5462], ["Ga", 0.1656, 0.1664, 0.5464], ["Ga", 0.3319, 0.4986, 0.5456], ["Ga", 0.5011, 0.8341, 0.546], ["Ga", 0.5002, 0.3328, 0.5462], ["Ga", 0.6671, 0.6672, 0.546], ["Ga", 0.8333, 0.0007, 0.5473], ["Ga", 0.6675, 0.1669, 0.5469], ["Ga", 0.8331, 0.5, 0.5462], ["Ga", 0.0001, 0.8331, 0.5468], ["Ga", 0.9986, 0.3319, 0.5472], ["N", 0.0, 0.5, 0.5326], ["N", 0.1667, 0.8333, 0.5326], ["N", 0.0, 0.0, 0.5326], ["N", 0.1667, 0.3333, 0.5326], ["N", 0.3333, 0.6667, 0.5326], ["N", 0.3333, 0.1667, 0.5326], ["N", 0.5, 0.5, 0.5326], ["N", 0.6667, 0.8333, 0.5326], ["N", 0.5, 0.0, 0.5326], ["N", 0.6667, 0.3333, 0.5326], ["N", 0.8333, 0.6667, 0.5326], ["N", 0.8333, 0.1667, 0.5326], ["Ga", 0.0, 0.5, 0.4906], ["Ga", 0.1667, 0.8333, 0.4906], ["Ga", 0.0, 0.0, 0.4906], ["Ga", 0.1667, 0.3333, 0.4906], ["Ga", 0.3333, 0.6667, 0.4906], ["Ga", 0.3333, 0.1667, 0.4906], ["Ga", 0.5, 0.5, 0.4906], ["Ga", 0.6667, 0.8333, 0.4906], ["Ga", 0.5, 0.0, 0.4906], ["Ga", 0.6667, 0.3333, 0.4906], ["Ga", 0.8333, 0.6667, 0.4906], ["Ga", 0.8333, 0.1667, 0.4906], ["N", 0.1667, 0.6667, 0.4769], ["N", 0.3333, 1.0, 0.4769], ["N", 0.1667, 0.1667, 0.4769], ["N", 0.3333, 0.5, 0.4769], ["N", 0.5, 0.8333, 0.4769], ["N", 0.5, 0.3333, 0.4769], ["N", 0.6667, 0.6667, 0.4769], ["N", 0.8333, 1.0, 0.4769], ["N", 0.6667, 0.1667, 0.4769], ["N", 0.8333, 0.5, 0.4769], ["N", 0.0, 0.8333, 0.4769], ["N", 1.0, 0.3333, 0.4769], ["Ga", 0.1667, 0.6667, 0.4349], ["Ga", 0.3333, 1.0, 0.4349], ["Ga", 0.1667, 0.1667, 0.4349], ["Ga", 0.3333, 0.5, 0.4349], ["Ga", 0.5, 0.8333, 0.4349], ["Ga", 0.5, 0.3333, 0.4349], ["Ga", 0.6667, 0.6667, 0.4349], ["Ga", 0.8333, 1.0, 0.4349], ["Ga", 0.6667, 0.1667, 0.4349], ["Ga", 0.8333, 0.5, 0.4349], ["Ga", 0.0, 0.8333, 0.4349], ["Ga", 1.0, 0.3333, 0.4349], ["N", 0.0, 0.5, 0.4212], ["N", 0.1667, 0.8333, 0.4212], ["N", 0.0, 0.0, 0.4212], ["N", 0.1667, 0.3333, 0.4212], ["N", 0.3333, 0.6667, 0.4212], ["N", 0.3333, 0.1667, 0.4212], ["N", 0.5, 0.5, 0.4212], ["N", 0.6667, 0.8333, 0.4212], ["N", 0.5, 0.0, 0.4212], ["N", 0.6667, 0.3333, 0.4212], ["N", 0.8333, 0.6667, 0.4212], ["N", 0.8333, 0.1667, 0.4212], ["Ga", 0.0, 0.5, 0.3792], ["Ga", 0.1667, 0.8333, 0.3792], ["Ga", 0.0, 0.0, 0.3792], ["Ga", 0.1667, 0.3333, 0.3792], ["Ga", 0.3333, 0.6667, 0.3792], ["Ga", 0.3333, 0.1667, 0.3792], ["Ga", 0.5, 0.5, 0.3792], ["Ga", 0.6667, 0.8333, 0.3792], ["Ga", 0.5, 0.0, 0.3792], ["Ga", 0.6667, 0.3333, 0.3792], ["Ga", 0.8333, 0.6667, 0.3792], ["Ga", 0.8333, 0.1667, 0.3792], ["N", 0.1667, 0.6667, 0.3654], ["N", 0.3333, 1.0, 0.3654], ["N", 0.1667, 0.1667, 0.3654], ["N", 0.3333, 0.5, 0.3654], ["N", 0.5, 0.8333, 0.3654], ["N", 0.5, 0.3333, 0.3654], ["N", 0.6667, 0.6667, 0.3654], ["N", 0.8333, 1.0, 0.3654], ["N", 0.6667, 0.1667, 0.3654], ["N", 0.8333, 0.5, 0.3654], ["N", 0.0, 0.8333, 0.3654], ["N", 1.0, 0.3333, 0.3654], ["H", 0.3333, 1.0, 0.3436], ["H", 0.1667, 0.1667, 0.3436], ["H", 0.3333, 0.5, 0.3436], ["H", 0.5, 0.8333, 0.3436], ["H", 0.6667, 0.6667, 0.3436], ["H", 0.6667, 0.1667, 0.3436], ["H", 0.8333, 0.5, 0.3436], ["H", 0.0, 0.8333, 0.3436], ["H", 1.0, 0.3333, 0.3436], ["Ga", 0.0004, 0.5027, 0.9961], ["Ga", 0.1687, 0.8361, 0.9989], ["Ga", 0.0035, 0.0046, 0.9972], ["Ga", 0.1668, 0.3387, 0.9969], ["Ga", 0.3377, 0.6684, 0.0036], ["Ga", 0.3381, 0.1704, 0.9991], ["Ga", 0.5026, 0.5038, 0.0074], ["Ga", 0.6698, 0.8413, 0.0009], ["Ga", 0.5017, 0.9987, 0.0008], ["Ga", 0.6734, 0.3415, 0.0001], ["Ga", 0.8421, 0.6762, 0.0031], ["Ga", 0.8404, 0.1722, 0.9995], ["N", 0.1647, 0.6654, 0.0132], ["N", 0.3371, 0.0051, 0.0131], ["N", 0.1721, 0.1739, 0.0116], ["N", 0.3324, 0.4965, 0.0145], ["N", 0.5041, 0.8365, 0.0161], ["N", 0.5038, 0.336, 0.0137], ["N", 0.6696, 0.6716, 0.014], ["N", 0.8399, 0.0063, 0.0141], ["N", 0.6691, 0.1715, 0.0125], ["N", 0.8387, 0.5048, 0.0136], ["N", 0.0084, 0.8432, 0.0145], ["N", 0.0047, 0.3411, 0.0123], ["Ga", 0.1645, 0.666, 0.0552], ["Ga", 0.3335, 0.0002, 0.0554], ["Ga", 0.1668, 0.1675, 0.0544], ["Ga", 0.3308, 0.4984, 0.0568], ["Ga", 0.5012, 0.8343, 0.0569], ["Ga", 0.5001, 0.3314, 0.0565], ["Ga", 0.6685, 0.6693, 0.0569], ["Ga", 0.8354, 0.0016, 0.0555], ["Ga", 0.6673, 0.1669, 0.0552], ["Ga", 0.8351, 0.5001, 0.0557], ["Ga", 0.0028, 0.8365, 0.0559], ["Ga", 0.001, 0.335, 0.0548], ["N", 0.0, 0.5, 0.0695], ["N", 0.1667, 0.8333, 0.0695], ["N", 0.0, 0.0, 0.0695], ["N", 0.1667, 0.3333, 0.0695], ["N", 0.3333, 0.6667, 0.0695], ["N", 0.3333, 0.1667, 0.0695], ["N", 0.5, 0.5, 0.0695], ["N", 0.6667, 0.8333, 0.0695], ["N", 0.5, 0.0, 0.0695], ["N", 0.6667, 0.3333, 0.0695], ["N", 0.8333, 0.6667, 0.0695], ["N", 0.8333, 0.1667, 0.0695], ["Ga", 0.0, 0.5, 0.1115], ["Ga", 0.1667, 0.8333, 0.1115], ["Ga", 0.0, 0.0, 0.1115], ["Ga", 0.1667, 0.3333, 0.1115], ["Ga", 0.3333, 0.6667, 0.1115], ["Ga", 0.3333, 0.1667, 0.1115], ["Ga", 0.5, 0.5, 0.1115], ["Ga", 0.6667, 0.8333, 0.1115], ["Ga", 0.5, 0.0, 0.1115], ["Ga", 0.6667, 0.3333, 0.1115], ["Ga", 0.8333, 0.6667, 0.1115], ["Ga", 0.8333, 0.1667, 0.1115], ["N", 0.1667, 0.6667, 0.1252], ["N", 0.3333, 1.0, 0.1252], ["N", 0.1667, 0.1667, 0.1252], ["N", 0.3333, 0.5, 0.1252], ["N", 0.5, 0.8333, 0.1252], ["N", 0.5, 0.3333, 0.1252], ["N", 0.6667, 0.6667, 0.1252], ["N", 0.8333, 1.0, 0.1252], ["N", 0.6667, 0.1667, 0.1252], ["N", 0.8333, 0.5, 0.1252], ["N", 0.0, 0.8333, 0.1252], ["N", 1.0, 0.3333, 0.1252], ["Ga", 0.1667, 0.6667, 0.1672], ["Ga", 0.3333, 1.0, 0.1672], ["Ga", 0.1667, 0.1667, 0.1672], ["Ga", 0.3333, 0.5, 0.1672], ["Ga", 0.5, 0.8333, 0.1672], ["Ga", 0.5, 0.3333, 0.1672], ["Ga", 0.6667, 0.6667, 0.1672], ["Ga", 0.8333, 1.0, 0.1672], ["Ga", 0.6667, 0.1667, 0.1672], ["Ga", 0.8333, 0.5, 0.1672], ["Ga", 0.0, 0.8333, 0.1672], ["Ga", 1.0, 0.3333, 0.1672], ["N", 0.0, 0.5, 0.1809], ["N", 0.1667, 0.8333, 0.1809], ["N", 0.0, 0.0, 0.1809], ["N", 0.1667, 0.3333, 0.1809], ["N", 0.3333, 0.6667, 0.1809], ["N", 0.3333, 0.1667, 0.1809], ["N", 0.5, 0.5, 0.1809], ["N", 0.6667, 0.8333, 0.1809], ["N", 0.5, 0.0, 0.1809], ["N", 0.6667, 0.3333, 0.1809], ["N", 0.8333, 0.6667, 0.1809], ["N", 0.8333, 0.1667, 0.1809], ["Ga", 0.0, 0.5, 0.2229], ["Ga", 0.1667, 0.8333, 0.2229], ["Ga", 0.0, 0.0, 0.2229], ["Ga", 0.1667, 0.3333, 0.2229], ["Ga", 0.3333, 0.6667, 0.2229], ["Ga", 0.3333, 0.1667, 0.2229], ["Ga", 0.5, 0.5, 0.2229], ["Ga", 0.6667, 0.8333, 0.2229], ["Ga", 0.5, 0.0, 0.2229], ["Ga", 0.6667, 0.3333, 0.2229], ["Ga", 0.8333, 0.6667, 0.2229], ["Ga", 0.8333, 0.1667, 0.2229], ["N", 0.1667, 0.6667, 0.2367], ["N", 0.3333, 1.0, 0.2367], ["N", 0.1667, 0.1667, 0.2367], ["N", 0.3333, 0.5, 0.2367], ["N", 0.5, 0.8333, 0.2367], ["N", 0.5, 0.3333, 0.2367], ["N", 0.6667, 0.6667, 0.2367], ["N", 0.8333, 1.0, 0.2367], ["N", 0.6667, 0.1667, 0.2367], ["N", 0.8333, 0.5, 0.2367], ["N", 0.0, 0.8333, 0.2367], ["N", 1.0, 0.3333, 0.2367], ["H", 0.3333, 1.0, 0.2586], ["H", 0.1667, 0.1667, 0.2586], ["H", 0.3333, 0.5, 0.2586], ["H", 0.5, 0.8333, 0.2586], ["H", 0.6667, 0.6667, 0.2586], ["H", 0.6667, 0.1667, 0.2586], ["H", 0.8333, 0.5, 0.2586], ["H", 0.0, 0.8333, 0.2586], ["H", 1.0, 0.3333, 0.2586], ["Hf", 0.7634, 0.7712, 0.8358], ["Ga", 0.3396, 0.168, 0.8151], ["O", 0.4507, 0.579, 0.6897], ["N", 0.1809, 0.1423, 0.7891], ["N", 0.1674, 0.3366, 0.6441], ["O", 0.2811, 0.2892, 0.7006], ["Hf", 0.2658, 0.4578, 0.7134], ["O", 0.6962, 0.8694, 0.9623], ["N", 0.6219, 0.9255, 0.7708], ["O", 0.1253, 0.8487, 0.7883], ["O", 0.8707, 0.5081, 0.7514], ["N", 0.0147, 0.0105, 0.9568], ["Hf", 0.7039, 0.2834, 0.8849], ["Hf", 0.3025, 0.6262, 0.8821], ["Hf", 0.0922, 0.9296, 0.8784], ["N", 0.0399, 0.2066, 0.8424], ["O", 0.705, 0.0021, 0.8521], ["O", 0.0847, 0.7474, 0.8639], ["Ga", 0.528, 0.5017, 0.7603], ["Ga", 0.4105, 0.2079, 0.8754], ["O", 0.0315, 0.3439, 0.7875], ["Hf", 0.8682, 0.3385, 0.7368], ["N", 0.6945, 0.6689, 0.7533], ["Hf", 0.1266, 0.981, 0.7571], ["O", 0.6867, 0.1875, 0.7491], ["O", 0.811, 0.6451, 0.642], ["Hf", 0.6929, 0.035, 0.9389], ["Hf", 0.034, 0.4004, 0.8302], ["Ga", 0.1653, 0.6541, 0.6582], ["N", 0.1987, 0.0132, 0.691], ["Hf", 0.9952, 0.3324, 0.6743], ["O", 0.5036, 0.9644, 0.9617], ["Ga", 0.0477, 0.0504, 0.8235], ["O", 0.6727, 0.8186, 0.6429], ["O", 0.8593, 0.4985, 0.8969], ["O", 0.9938, 0.7771, 0.7443], ["O", 0.694, 0.6272, 0.9234], ["O", 0.9637, 0.6495, 0.6892], ["O", 0.7231, 0.6066, 0.863], ["Hf", 0.1674, 0.1683, 0.6655], ["O", 0.8676, 0.7015, 0.9643], ["N", 0.1818, 0.5318, 0.6838], ["N", 0.7791, 0.9588, 0.9098], ["N", 0.3747, 0.3041, 0.8448], ["Ga", 0.3252, 0.5174, 0.6549], ["O", 0.8388, 0.6543, 0.8158], ["N", 0.121, 0.4515, 0.873], ["O", 0.2524, 0.4628, 0.8223], ["N", 0.5577, 0.3494, 0.9007], ["O", 0.4882, 0.0179, 0.6406], ["Hf", 0.2113, 0.3119, 0.8699], ["Ga", 0.4444, 0.4999, 0.8316], ["O", 0.8445, 0.1849, 0.96], ["Hf", 0.8409, 0.8462, 0.9352], ["O", 0.8363, 0.3512, 0.6944], ["N", 0.2066, 0.9977, 0.8373], ["Ga", 0.5235, 0.2552, 0.9365], ["Hf", 0.8772, 0.0824, 0.876], ["Hf", 0.8175, 0.6511, 0.7215], ["O", 0.1982, 0.8289, 0.9607], ["O", 0.9909, 0.1511, 0.6863], ["Hf", 0.7783, 0.8804, 0.7642], ["Hf", 0.0252, 0.8417, 0.6727], ["O", 0.9857, 0.4953, 0.6432], ["Hf", 0.332, 0.7875, 0.9433], ["O", 0.4865, 0.5158, 0.6387], ["Hf", 0.2157, 0.3492, 0.786], ["N", 0.1734, 0.8226, 0.6454], ["Ga", 0.6448, 0.17, 0.6587], ["Ga", 0.3308, 0.0073, 0.6599], ["O", 0.6698, 0.3843, 0.9604], ["Hf", 0.8351, 0.978, 0.6659], ["Hf", 0.9588, 0.654, 0.784], ["O", 0.3587, 0.1979, 0.9577], ["O", 0.686, 0.3422, 0.6424], ["Hf", 0.398, 0.1921, 0.7138], ["N", 0.9975, 0.9852, 0.6443], ["O", 0.4475, 0.8383, 0.9052], ["O", 0.6882, 0.5132, 0.6903], ["O", 0.0785, 0.2364, 0.9064], ["N", 0.0497, 0.5998, 0.8163], ["N", 0.411, 0.5234, 0.8799], ["N", 0.8202, 0.8077, 0.6916], ["Hf", 0.5207, 0.9493, 0.8685], ["O", 0.8407, 0.3759, 0.8473], ["O", 0.3229, 0.6668, 0.6376], ["Hf", 0.6387, 0.6413, 0.6678], ["O", 0.1575, 0.3393, 0.9558], ["O", 0.9735, 0.8125, 0.9109], ["O", 0.4397, 0.4254, 0.794], ["O", 0.6129, 0.1589, 0.9224], ["O", 0.9664, 0.4864, 0.9547], ["O", 0.8726, 0.9086, 0.8023], ["Hf", 0.8227, 0.549, 0.937], ["Hf", 0.0409, 0.393, 0.9226], ["N", 0.5595, 0.6998, 0.8238], ["N", 0.8057, 0.1525, 0.6486], ["O", 0.316, 0.153, 0.6405], ["O", 0.2015, 0.6012, 0.9196], ["O", 0.4843, 0.1561, 0.7986], ["N", 0.9295, 0.9324, 0.8588], ["O", 0.3499, 0.7831, 0.8517], ["O", 0.3841, 0.8655, 0.7982], ["O", 0.3284, 0.4891, 0.7537], ["O", 0.3417, 0.0466, 0.7456], ["Ga", 0.8232, 0.4986, 0.6645], ["O", 0.3645, 0.6632, 0.9657], ["Hf", 0.8998, 0.5809, 0.8537], ["Hf", 0.2133, 0.8187, 0.8255], ["Hf", 0.1715, 0.1706, 0.9374], ["N", 0.2331, 0.1313, 0.8957], ["O", 0.5008, 0.3546, 0.7377], ["O", 0.9631, 0.0036, 0.7467], ["Hf", 0.5107, 0.049, 0.7701], ["Ga", 0.5783, 0.529, 0.8931], ["N", 0.5226, 0.1263, 0.8652], ["Ga", 0.513, 0.8026, 0.7996], ["O", 0.5057, 0.1437, 0.6865], ["O", 0.8565, 0.2447, 0.8991], ["O", 0.0471, 0.3468, 0.723]]}, "structure_after_r2scan": {"lattice_angstrom": [[9.567, 5.524, 0.0], [-9.567, 5.524, 0.0], [0.0, 0.0, 46.598]], "sites_fractional": [["Ga", 0.9936, 0.4934, 0.6021], ["Ga", 0.1641, 0.8273, 0.6036], ["Ga", 0.9976, 0.9939, 0.6032], ["Ga", 0.1618, 0.3291, 0.6032], ["Ga", 0.3305, 0.6649, 0.5986], ["Ga", 0.3299, 0.1632, 0.6008], ["Ga", 0.4951, 0.4974, 0.5998], ["Ga", 0.6628, 0.8283, 0.6026], ["Ga", 0.4952, 0.9974, 0.6014], ["Ga", 0.6656, 0.3328, 0.6022], ["Ga", 0.8287, 0.6621, 0.6022], ["Ga", 0.8249, 0.161, 0.6064], ["N", 0.1596, 0.6611, 0.5879], ["N", 0.3276, 0.9945, 0.588], ["N", 0.162, 0.1626, 0.5884], ["N", 0.3272, 0.4948, 0.587], ["N", 0.5003, 0.8334, 0.5881], ["N", 0.4983, 0.3306, 0.5885], ["N", 0.6645, 0.6646, 0.5878], ["N", 0.8307, 0.9977, 0.59], ["N", 0.664, 0.1647, 0.5889], ["N", 0.8307, 0.4976, 0.5881], ["N", 0.9976, 0.8281, 0.5891], ["N", 0.9924, 0.3261, 0.5897], ["Ga", 0.1648, 0.6662, 0.5462], ["Ga", 0.3322, 0.9988, 0.5464], ["Ga", 0.1656, 0.1663, 0.5466], ["Ga", 0.3319, 0.4985, 0.5458], ["Ga", 0.5011, 0.8342, 0.5462], ["Ga", 0.5002, 0.3328, 0.5463], ["Ga", 0.6671, 0.6672, 0.5462], ["Ga", 0.8333, 0.0007, 0.5475], ["Ga", 0.6674, 0.1667, 0.547], ["Ga", 0.8332, 0.5, 0.5464], ["Ga", 0.0001, 0.833, 0.547], ["Ga", 0.9986, 0.3318, 0.5474], ["N", 0.0, 0.5, 0.5326], ["N", 0.1667, 0.8333, 0.5326], ["N", 0.0, 0.0, 0.5326], ["N", 0.1667, 0.3333, 0.5326], ["N", 0.3333, 0.6667, 0.5326], ["N", 0.3333, 0.1667, 0.5326], ["N", 0.5, 0.5, 0.5326], ["N", 0.6667, 0.8333, 0.5326], ["N", 0.5, 0.0, 0.5326], ["N", 0.6667, 0.3333, 0.5326], ["N", 0.8333, 0.6667, 0.5326], ["N", 0.8333, 0.1667, 0.5326], ["Ga", 0.0, 0.5, 0.4906], ["Ga", 0.1667, 0.8333, 0.4906], ["Ga", 0.0, 0.0, 0.4906], ["Ga", 0.1667, 0.3333, 0.4906], ["Ga", 0.3333, 0.6667, 0.4906], ["Ga", 0.3333, 0.1667, 0.4906], ["Ga", 0.5, 0.5, 0.4906], ["Ga", 0.6667, 0.8333, 0.4906], ["Ga", 0.5, 0.0, 0.4906], ["Ga", 0.6667, 0.3333, 0.4906], ["Ga", 0.8333, 0.6667, 0.4906], ["Ga", 0.8333, 0.1667, 0.4906], ["N", 0.1667, 0.6667, 0.4769], ["N", 0.3333, 1.0, 0.4769], ["N", 0.1667, 0.1667, 0.4769], ["N", 0.3333, 0.5, 0.4769], ["N", 0.5, 0.8333, 0.4769], ["N", 0.5, 0.3333, 0.4769], ["N", 0.6667, 0.6667, 0.4769], ["N", 0.8333, 1.0, 0.4769], ["N", 0.6667, 0.1667, 0.4769], ["N", 0.8333, 0.5, 0.4769], ["N", 0.0, 0.8333, 0.4769], ["N", 1.0, 0.3333, 0.4769], ["Ga", 0.1667, 0.6667, 0.4349], ["Ga", 0.3333, 1.0, 0.4349], ["Ga", 0.1667, 0.1667, 0.4349], ["Ga", 0.3333, 0.5, 0.4349], ["Ga", 0.5, 0.8333, 0.4349], ["Ga", 0.5, 0.3333, 0.4349], ["Ga", 0.6667, 0.6667, 0.4349], ["Ga", 0.8333, 1.0, 0.4349], ["Ga", 0.6667, 0.1667, 0.4349], ["Ga", 0.8333, 0.5, 0.4349], ["Ga", 0.0, 0.8333, 0.4349], ["Ga", 1.0, 0.3333, 0.4349], ["N", 0.0, 0.5, 0.4212], ["N", 0.1667, 0.8333, 0.4212], ["N", 0.0, 0.0, 0.4212], ["N", 0.1667, 0.3333, 0.4212], ["N", 0.3333, 0.6667, 0.4212], ["N", 0.3333, 0.1667, 0.4212], ["N", 0.5, 0.5, 0.4212], ["N", 0.6667, 0.8333, 0.4212], ["N", 0.5, 0.0, 0.4212], ["N", 0.6667, 0.3333, 0.4212], ["N", 0.8333, 0.6667, 0.4212], ["N", 0.8333, 0.1667, 0.4212], ["Ga", 0.0, 0.5, 0.3792], ["Ga", 0.1667, 0.8333, 0.3792], ["Ga", 0.0, 0.0, 0.3792], ["Ga", 0.1667, 0.3333, 0.3792], ["Ga", 0.3333, 0.6667, 0.3792], ["Ga", 0.3333, 0.1667, 0.3792], ["Ga", 0.5, 0.5, 0.3792], ["Ga", 0.6667, 0.8333, 0.3792], ["Ga", 0.5, 0.0, 0.3792], ["Ga", 0.6667, 0.3333, 0.3792], ["Ga", 0.8333, 0.6667, 0.3792], ["Ga", 0.8333, 0.1667, 0.3792], ["N", 0.1667, 0.6667, 0.3654], ["N", 0.3333, 1.0, 0.3654], ["N", 0.1667, 0.1667, 0.3654], ["N", 0.3333, 0.5, 0.3654], ["N", 0.5, 0.8333, 0.3654], ["N", 0.5, 0.3333, 0.3654], ["N", 0.6667, 0.6667, 0.3654], ["N", 0.8333, 1.0, 0.3654], ["N", 0.6667, 0.1667, 0.3654], ["N", 0.8333, 0.5, 0.3654], ["N", 0.0, 0.8333, 0.3654], ["N", 1.0, 0.3333, 0.3654], ["H", 0.3333, 1.0, 0.3436], ["H", 0.1667, 0.1667, 0.3436], ["H", 0.3333, 0.5, 0.3436], ["H", 0.5, 0.8333, 0.3436], ["H", 0.6667, 0.6667, 0.3436], ["H", 0.6667, 0.1667, 0.3436], ["H", 0.8333, 0.5, 0.3436], ["H", 0.0, 0.8333, 0.3436], ["H", 1.0, 0.3333, 0.3436], ["Ga", 0.0004, 0.5029, 0.9959], ["Ga", 0.1694, 0.8342, 0.9985], ["Ga", 0.0024, 0.0015, 0.9966], ["Ga", 0.1665, 0.3375, 0.9968], ["Ga", 0.3386, 0.6673, 0.0033], ["Ga", 0.338, 0.1708, 0.9992], ["Ga", 0.5027, 0.5034, 0.0066], ["Ga", 0.6696, 0.841, 0.001], ["Ga", 0.5017, 0.9982, 0.0], ["Ga", 0.6752, 0.3452, 0.9988], ["Ga", 0.8402, 0.6749, 0.0035], ["Ga", 0.8411, 0.1724, 0.9993], ["N", 0.1662, 0.6646, 0.0133], ["N", 0.3371, 0.0044, 0.0127], ["N", 0.1709, 0.1723, 0.0117], ["N", 0.3323, 0.4952, 0.0146], ["N", 0.5042, 0.8368, 0.016], ["N", 0.5046, 0.3363, 0.0138], ["N", 0.6683, 0.6715, 0.0145], ["N", 0.8405, 0.0065, 0.0141], ["N", 0.6695, 0.1726, 0.0119], ["N", 0.8399, 0.5054, 0.0138], ["N", 0.0094, 0.8419, 0.0144], ["N", 0.0049, 0.3412, 0.0124], ["Ga", 0.1646, 0.6658, 0.055], ["Ga", 0.3335, 0.0, 0.055], ["Ga", 0.1664, 0.1672, 0.0542], ["Ga", 0.3309, 0.4982, 0.0566], ["Ga", 0.5011, 0.8345, 0.0567], ["Ga", 0.5004, 0.3317, 0.0562], ["Ga", 0.668, 0.669, 0.0568], ["Ga", 0.8357, 0.0018, 0.0553], ["Ga", 0.6672, 0.1672, 0.0547], ["Ga", 0.8351, 0.5, 0.0555], ["Ga", 0.0031, 0.8366, 0.0556], ["Ga", 0.001, 0.3352, 0.0546], ["N", 0.0, 0.5, 0.0695], ["N", 0.1667, 0.8333, 0.0695], ["N", 0.0, 0.0, 0.0695], ["N", 0.1667, 0.3333, 0.0695], ["N", 0.3333, 0.6667, 0.0695], ["N", 0.3333, 0.1667, 0.0695], ["N", 0.5, 0.5, 0.0695], ["N", 0.6667, 0.8333, 0.0695], ["N", 0.5, 0.0, 0.0695], ["N", 0.6667, 0.3333, 0.0695], ["N", 0.8333, 0.6667, 0.0695], ["N", 0.8333, 0.1667, 0.0695], ["Ga", 0.0, 0.5, 0.1115], ["Ga", 0.1667, 0.8333, 0.1115], ["Ga", 0.0, 0.0, 0.1115], ["Ga", 0.1667, 0.3333, 0.1115], ["Ga", 0.3333, 0.6667, 0.1115], ["Ga", 0.3333, 0.1667, 0.1115], ["Ga", 0.5, 0.5, 0.1115], ["Ga", 0.6667, 0.8333, 0.1115], ["Ga", 0.5, 0.0, 0.1115], ["Ga", 0.6667, 0.3333, 0.1115], ["Ga", 0.8333, 0.6667, 0.1115], ["Ga", 0.8333, 0.1667, 0.1115], ["N", 0.1667, 0.6667, 0.1252], ["N", 0.3333, 1.0, 0.1252], ["N", 0.1667, 0.1667, 0.1252], ["N", 0.3333, 0.5, 0.1252], ["N", 0.5, 0.8333, 0.1252], ["N", 0.5, 0.3333, 0.1252], ["N", 0.6667, 0.6667, 0.1252], ["N", 0.8333, 1.0, 0.1252], ["N", 0.6667, 0.1667, 0.1252], ["N", 0.8333, 0.5, 0.1252], ["N", 0.0, 0.8333, 0.1252], ["N", 1.0, 0.3333, 0.1252], ["Ga", 0.1667, 0.6667, 0.1672], ["Ga", 0.3333, 1.0, 0.1672], ["Ga", 0.1667, 0.1667, 0.1672], ["Ga", 0.3333, 0.5, 0.1672], ["Ga", 0.5, 0.8333, 0.1672], ["Ga", 0.5, 0.3333, 0.1672], ["Ga", 0.6667, 0.6667, 0.1672], ["Ga", 0.8333, 1.0, 0.1672], ["Ga", 0.6667, 0.1667, 0.1672], ["Ga", 0.8333, 0.5, 0.1672], ["Ga", 0.0, 0.8333, 0.1672], ["Ga", 1.0, 0.3333, 0.1672], ["N", 0.0, 0.5, 0.1809], ["N", 0.1667, 0.8333, 0.1809], ["N", 0.0, 0.0, 0.1809], ["N", 0.1667, 0.3333, 0.1809], ["N", 0.3333, 0.6667, 0.1809], ["N", 0.3333, 0.1667, 0.1809], ["N", 0.5, 0.5, 0.1809], ["N", 0.6667, 0.8333, 0.1809], ["N", 0.5, 0.0, 0.1809], ["N", 0.6667, 0.3333, 0.1809], ["N", 0.8333, 0.6667, 0.1809], ["N", 0.8333, 0.1667, 0.1809], ["Ga", 0.0, 0.5, 0.2229], ["Ga", 0.1667, 0.8333, 0.2229], ["Ga", 0.0, 0.0, 0.2229], ["Ga", 0.1667, 0.3333, 0.2229], ["Ga", 0.3333, 0.6667, 0.2229], ["Ga", 0.3333, 0.1667, 0.2229], ["Ga", 0.5, 0.5, 0.2229], ["Ga", 0.6667, 0.8333, 0.2229], ["Ga", 0.5, 0.0, 0.2229], ["Ga", 0.6667, 0.3333, 0.2229], ["Ga", 0.8333, 0.6667, 0.2229], ["Ga", 0.8333, 0.1667, 0.2229], ["N", 0.1667, 0.6667, 0.2367], ["N", 0.3333, 1.0, 0.2367], ["N", 0.1667, 0.1667, 0.2367], ["N", 0.3333, 0.5, 0.2367], ["N", 0.5, 0.8333, 0.2367], ["N", 0.5, 0.3333, 0.2367], ["N", 0.6667, 0.6667, 0.2367], ["N", 0.8333, 1.0, 0.2367], ["N", 0.6667, 0.1667, 0.2367], ["N", 0.8333, 0.5, 0.2367], ["N", 0.0, 0.8333, 0.2367], ["N", 1.0, 0.3333, 0.2367], ["H", 0.3333, 1.0, 0.2586], ["H", 0.1667, 0.1667, 0.2586], ["H", 0.3333, 0.5, 0.2586], ["H", 0.5, 0.8333, 0.2586], ["H", 0.6667, 0.6667, 0.2586], ["H", 0.6667, 0.1667, 0.2586], ["H", 0.8333, 0.5, 0.2586], ["H", 0.0, 0.8333, 0.2586], ["H", 1.0, 0.3333, 0.2586], ["Hf", 0.7535, 0.7585, 0.8372], ["Ga", 0.3327, 0.1526, 0.8167], ["O", 0.451, 0.5756, 0.6906], ["N", 0.18, 0.1315, 0.7898], ["N", 0.1675, 0.3334, 0.6442], ["O", 0.2799, 0.2845, 0.7009], ["Hf", 0.2654, 0.4526, 0.714], ["O", 0.6983, 0.8716, 0.9627], ["N", 0.617, 0.9182, 0.7721], ["O", 0.1122, 0.8364, 0.789], ["O", 0.86, 0.4979, 0.7505], ["N", 0.0113, 0.0031, 0.9562], ["Hf", 0.6942, 0.2716, 0.8864], ["Hf", 0.2889, 0.6111, 0.8818], ["Hf", 0.0794, 0.9074, 0.8802], ["N", 0.0315, 0.1881, 0.8433], ["O", 0.7008, 0.9895, 0.8515], ["O", 0.0698, 0.7271, 0.864], ["Ga", 0.5272, 0.4948, 0.7619], ["Ga", 0.3998, 0.1905, 0.877], ["O", 0.0297, 0.3291, 0.7887], ["Hf", 0.8569, 0.3302, 0.7355], ["N", 0.6936, 0.6624, 0.7547], ["Hf", 0.1232, 0.9705, 0.7578], ["O", 0.6777, 0.1782, 0.7485], ["O", 0.8104, 0.6421, 0.642], ["Hf", 0.6932, 0.04, 0.9386], ["Hf", 0.0237, 0.3821, 0.8306], ["Ga", 0.1652, 0.6511, 0.6584], ["N", 0.1982, 0.0096, 0.691], ["Hf", 0.994, 0.3291, 0.6746], ["O", 0.5023, 0.9584, 0.9614], ["Ga", 0.0454, 0.036, 0.8242], ["O", 0.6731, 0.8171, 0.6428], ["O", 0.8465, 0.4847, 0.8962], ["O", 0.9928, 0.7679, 0.7434], ["O", 0.6898, 0.6236, 0.9226], ["O", 0.9612, 0.6442, 0.689], ["O", 0.7083, 0.5872, 0.8623], ["Hf", 0.1671, 0.1647, 0.6656], ["O", 0.8528, 0.7022, 0.9654], ["N", 0.1836, 0.5288, 0.6839], ["N", 0.7623, 0.9466, 0.91], ["N", 0.3677, 0.289, 0.8459], ["Ga", 0.3241, 0.515, 0.6556], ["O", 0.8285, 0.6426, 0.8159], ["N", 0.1078, 0.4335, 0.8745], ["O", 0.2436, 0.4458, 0.8245], ["N", 0.5443, 0.3384, 0.9007], ["O", 0.4887, 0.018, 0.6408], ["Hf", 0.2026, 0.2952, 0.8703], ["Ga", 0.4388, 0.4903, 0.8339], ["O", 0.8503, 0.1863, 0.9599], ["Hf", 0.8262, 0.8382, 0.9353], ["O", 0.8273, 0.3435, 0.6931], ["N", 0.1917, 0.9801, 0.8384], ["Ga", 0.5282, 0.2682, 0.938], ["Hf", 0.8682, 0.0677, 0.8761], ["Hf", 0.8139, 0.6479, 0.7218], ["O", 0.197, 0.8177, 0.9606], ["O", 0.9911, 0.1481, 0.6858], ["Hf", 0.774, 0.8736, 0.7663], ["Hf", 0.0239, 0.8367, 0.6729], ["O", 0.9863, 0.4934, 0.6433], ["Hf", 0.332, 0.7773, 0.9428], ["O", 0.4858, 0.5144, 0.6388], ["Hf", 0.2151, 0.3391, 0.7872], ["N", 0.1735, 0.82, 0.6453], ["Ga", 0.6459, 0.1696, 0.6593], ["Ga", 0.3299, 0.0044, 0.6602], ["O", 0.675, 0.3986, 0.9605], ["Hf", 0.8347, 0.9743, 0.6661], ["Hf", 0.9468, 0.6424, 0.7837], ["O", 0.3577, 0.2016, 0.9586], ["O", 0.6856, 0.3399, 0.6422], ["Hf", 0.3957, 0.1856, 0.7144], ["N", 0.9969, 0.9804, 0.6446], ["O", 0.4382, 0.828, 0.9045], ["O", 0.686, 0.5106, 0.6903], ["O", 0.0697, 0.2243, 0.9073], ["N", 0.0354, 0.5834, 0.8156], ["N", 0.4028, 0.5131, 0.8794], ["N", 0.8184, 0.8054, 0.6918], ["Hf", 0.5136, 0.9316, 0.8674], ["O", 0.8311, 0.3574, 0.8478], ["O", 0.3226, 0.664, 0.6376], ["Hf", 0.6366, 0.6383, 0.668], ["O", 0.1559, 0.3347, 0.9562], ["O", 0.964, 0.7768, 0.9138], ["O", 0.4366, 0.4202, 0.7953], ["O", 0.6128, 0.1661, 0.9256], ["O", 0.9669, 0.4894, 0.955], ["O", 0.8677, 0.8992, 0.8043], ["Hf", 0.8483, 0.5745, 0.9347], ["Hf", 0.0336, 0.3798, 0.923], ["N", 0.5513, 0.6909, 0.8248], ["N", 0.8053, 0.1498, 0.6486], ["O", 0.3145, 0.1492, 0.6403], ["O", 0.1983, 0.5882, 0.9205], ["O", 0.4798, 0.1423, 0.8002], ["N", 0.9153, 0.9103, 0.8627], ["O", 0.3363, 0.7694, 0.8517], ["O", 0.3717, 0.8509, 0.7979], ["O", 0.3196, 0.4791, 0.7544], ["O", 0.3381, 0.0387, 0.7461], ["Ga", 0.8208, 0.495, 0.6646], ["O", 0.3722, 0.6598, 0.9659], ["Hf", 0.8854, 0.5619, 0.8525], ["Hf", 0.1997, 0.8014, 0.8257], ["Hf", 0.1683, 0.1638, 0.9376], ["N", 0.2186, 0.1132, 0.8963], ["O", 0.4962, 0.3475, 0.7388], ["O", 0.9578, 0.9921, 0.7483], ["Hf", 0.5042, 0.0385, 0.7707], ["Ga", 0.5697, 0.5184, 0.8933], ["N", 0.5124, 0.1068, 0.8676], ["Ga", 0.504, 0.7913, 0.8], ["O", 0.5059, 0.1421, 0.6871], ["O", 0.8411, 0.2245, 0.901], ["O", 0.0386, 0.3429, 0.7218]]}, "definitions": "The barrier for holes is the channel's valence edge less the insulator's, and that for electrons is the insulator's conduction edge less the channel's. By our own rule, the glass's valence edge passes over one filled level for every 20 anions, which in oxides usually puts it 0.2 to 0.7 eV under the highest, and with nitrogen can put it further. Its conduction edge passes over up to as many empty levels that are spread over fewer than ten atoms.", "run_times": ["r²SCAN and HSE06 on the channel's crystal (4 atoms): 11 s on 16 vCPUs (Intel Xeon).", "melt, quench and vibrations of the glass with PET-MAD, 6 runs (107 atoms): 1,888 to 2,049 s each on 4 vCPUs (AMD EPYC).", "r²SCAN relaxation of the glass in the DFT code, 6 runs (107 atoms): 468 to 764 s each on 16 vCPUs (Intel Xeon).", "levels of the glass in the DFT code, once with HSE06 and twice with dielectric-dependent PBE0, 6 runs (107 atoms): 777 to 1,648 s each on 16 vCPUs (Intel Xeon).", "melt and quench of the insulator on the channel with PET-MAD, 10 runs (288 atoms): 1,226 to 1,923 s each on 16 vCPUs (AMD EPYC, Intel Xeon).", "r²SCAN relaxation of the stack in the DFT code, 10 runs (378 atoms): 568 to 1,302 s each on 16 vCPUs (Intel Xeon)."]}